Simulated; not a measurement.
{"formula": "RbHgBrF2", "space_group": "P2_1/m", "property": "relaxed structure and formation energy", "method": {"name": "r²SCAN+rVV10", "program": "dft"}, "notes": ["The values with spin–orbit coupling rest on a further run, with no atom moved. All the others leave it out.", "The hull is built from a list of measured and predicted phases of these elements, in the same method. Most of those were relaxed by a learned potential and then loosely by DFT, which in a few left the potential's cell as it was.", "A label such as F1 counts that element's sites, in the structure's order.", "The formation energy is relative to bcc Rb, solid Hg, solid Br₂ and F₂ molecules.", "Our list of phases has no other structure of this formula, so none was compared.", "The gap of a halide in r²SCAN+rVV10 is typically 25 to 35% too narrow, by our tests."], "values": {"formation_energy_eV_per_atom": -1.824, "energy_above_hull_meV_per_atom": 45, "cohesive_energy_eV_per_atom": 2.79, "band_gap_eV": 2.73, "gap_is_direct": false, "least_direct_gap_eV": 2.76, "density_g_per_cm3": 5.57, "volume_Å3_per_atom": 24.08, "magnetic_order": "none", "formation_energy_with_spin_orbit_eV_per_atom": -1.816, "band_gap_with_spin_orbit_eV": 2.66, "least_direct_gap_with_spin_orbit_eV": 2.7, "dimensions_of_bonding": 3, "is_polar": false, "nearest_neighbours_Å": {"Hg–F": 2.15, "Hg–Br": 2.51, "Rb–F": 2.64}, "neighbours": {"Rb": "4 F (2 at 2.64, 1 at 2.70 and 1 at 2.78 Å) and 3 Br (2 at 3.50 and 1 at 3.60 Å)", "Hg": "4 F (1 at 2.15, 1 at 2.29 and 2 at 2.54 Å) and 1 Br at 2.51 Å", "Br": "1 Hg at 2.51 Å and 3 Rb (2 at 3.50 and 1 at 3.60 Å)", "F1": "1 Hg at 2.29 Å and 3 Rb (2 at 2.64 and 1 at 2.70 Å)", "F2": "3 Hg (1 at 2.15 and 2 at 2.54 Å) and 1 Rb at 2.78 Å"}, "shortest_distances_of_other_pairs_Å": {"Hg–Hg": 3.77}, "lowest_mixture_of_other_formulas": [{"formula": "Rb3Hg2Br2F5", "space_group": "I4/mmm", "share_of_atoms": 0.6, "formation_energy_eV_per_atom": -2.06, "structure_is_from": "Alexandria"}, {"formula": "RbHgF3", "space_group": "Pnma", "share_of_atoms": 0.25, "formation_energy_eV_per_atom": -2.208, "structure_is_by_analogy": true}, {"formula": "HgBr2", "space_group": "Cmc2_1", "share_of_atoms": 0.15, "formation_energy_eV_per_atom": -0.542, "structure_is_from": "the Materials Project"}], "energy_above_that_mixture_meV_per_atom": 45}, "structure": {"cell": {"a": 6.394, "b": 4.604, "c": 8.298, "beta": 99.67}, "sites": [["Rb", "2e", 0.2124, 0.25, 0.4096], ["Hg", "2e", 0.1858, 0.25, 0.913], ["Br", "2e", 0.5328, 0.25, 0.8101], ["F", "2e", 0.9866, 0.25, 0.6571], ["F", "2e", 0.9817, 0.25, 0.0938]], "relaxed_in": "r²SCAN+rVV10", "before_relaxation": {"source": "a calculated one from the Alexandria database", "space_group": "P2_1/m", "cell": {"a": 7.031, "b": 4.955, "c": 8.277, "beta": 91.74}, "sites": [["Rb", "2e", 0.1968, 0.25, 0.3866], ["Hg", "2e", 0.1551, 0.25, 0.8839], ["Br", "2e", 0.4828, 0.25, 0.775], ["F", "2e", 0.9626, 0.25, 0.6535], ["F", "2e", 0.9656, 0.25, 0.088]]}}, "notes_on_the_results": {"notes": ["DFT reaches this structure both by itself and after a learned potential has taken the relaxation's first steps. No distortion of lower symmetry was looked for, except any that an order of spins or orbitals brings, so the crystal may be unstable against one.", "Through its 1 Br and 4 F, Hg shares edges with 2 Hg, and corners with 2 Hg (Hg–F–Hg 130°). That count leaves out Rb.", "The RbHgF₃ in the mixture lies 14 meV per atom below a measured form, which is in space group Pm-3m (COD 1527534).", "No moments survive from a start with parallel spins.", "The band gap is indirect, from a point near k = (0, 0.14, 0) to Γ. At their nearest, the two edges' k-points lie 0.19 Å⁻¹ apart. The least direct gap lies at Γ. Here k is in the reciprocal axes of the conventional cell."], "on_the_method": {"known_error": "On compounds with a large volume per atom in our tests, it missed measured formation enthalpies by 0.06 eV per atom and volumes by 1.7% on average. Its competing phases and elements may have used any of our builds. Put on one zero, their energies agreed within 0.13 meV per atom in nine of ten, but about one magnetic run in fifty ended in another state."}}, "run_times": {"relaxation_and_ground_state": ["The learned potential PET-MAD, first guess at the structure, which DFT may not use (10 atoms): 26 s on 4 vCPUs (Intel Xeon).", "r²SCAN+rVV10 single point, 4 runs (10 atoms): from 10 s (40 k-points, spin-polarised) to 11 s (160 k-points) on 4 vCPUs (AMD EPYC), summing to 42 s.", "r²SCAN+rVV10 relaxation (10 atoms, 40 k-points, 8 steps): 6 s on 16 vCPUs (AMD EPYC).", "r²SCAN+rVV10 relaxation, 2 runs (10 atoms): 6 s (32 k-points, 2 steps) and 18 s (24 k-points, 9 steps) on 4 vCPUs (AMD EPYC).", "r²SCAN+rVV10 single point with band energies (10 atoms, 50 k-points, bands at 109 k-points): 4 s on 16 vCPUs (AMD EPYC).", "r²SCAN+rVV10 single point with band energies (10 atoms, 50 k-points, bands at 15 k-points): 10 s on 4 vCPUs (AMD EPYC).", "r²SCAN+rVV10+SOC single point with band energies (10 atoms, 32 k-points, bands at 15 k-points): 4 s on 16 vCPUs (AMD EPYC).", "Together these used 11 vCPU-minutes."]}}